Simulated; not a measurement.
{"reaction": "TiEt4 → TiEt3 + Et", "what": "Loss of Et from tetraethyltitanium as a radical, in the gas", "ligands": {"Et": "ethyl"}, "about": "Each species is calculated as one uncharged molecule in vacuum, in its lowest form found, whatever its form in a real solid, liquid or vapour. Molecules are chosen to fill series, and some have never been made.", "series": ["Loss of Et from MEt4 as a radical, in the gas", "Loss of X from TiX4 as a radical, in the gas", "Loss of Et from TiEt3Z as a radical, in the gas", "Loss of Et from TiEtZ3 as a radical, in the gas", "Loss of Et from TiEtₙCp₄₋ₙ as a radical, in the gas", "Loss of Et from TiEtₙ as a radical, in the gas"], "method": {"program": "The DFT code, in Gaussian basis sets, with all electrons and scalar relativity (X2C).", "structures": "Shapes, conformers and spins were searched with the learned potential OrbMol-v2. The lowest few of each spin were then relaxed in PBE0-D3(BJ), which also gave the harmonic vibrations. That used x2c-TZVPPall on C and H, and the energies' basis on other atoms.", "energies": "Single points on those structures, each with a search for lower electronic states, in x2c-TZVPPall (quadruple zeta from K on) with added diffuse functions, and with no counterpoise correction. Open shells are unrestricted, and so is a singlet where that lowers it. Each species has the spin that is lowest in ωB97M-V, which is the main method. ωB97M(2) is a double hybrid. Its second-order term can fail badly for a partly filled d shell, above all in the first row.", "CCSD(T)": "On restricted Hartree–Fock orbitals, in x2c-TZVPPall, plus MP2's change on going to x2c-QZVPPall with added diffuse functions. Hf to Hg instead have cc-pwCVTZ-PP and cc-pwCVQZ-PP, with core potentials. The valence is correlated, with any shells just under it, and the rest is frozen. It isn't extrapolated to a complete basis.", "thermal_terms": "An ideal gas at 1 bar, of rigid rotors with PBE0-D3(BJ)'s unscaled harmonic vibrations. The entropy of modes under about 100 cm⁻¹ is damped by Grimme's formula. Only one conformer counts, so entropies and free energies of floppy molecules are rough. All the methods share these terms, and the spin–orbit shift.", "charges_and_bond_orders": "Intrinsic charges and spin populations come from the DFT code's own form of intrinsic atomic orbitals, and bond orders are Wiberg–Mayer indices in similar orbitals.", "spin_orbit_coupling": "Only degenerate radicals' first-order lowering is counted, from their PBE0 orbitals, or for a free atom from the DFT code's built-in PBE atom."}, "check_against_measurements": "On 30 measured transition metals' bond enthalpies (nearly all to F, Cl or methyl, and none of them to Zr or Hf), ωB97M-V is off by a mean of 18 kJ/mol (4.8%), and passes the marks that were set beforehand. Its changes between like molecules are 23% off, and 47 of the 49 clear ones have the right sign. The other methods' mean errors are PBE0-D3(BJ) 3.7%, r²SCAN-D4 6.2%, ωB97M(2) 5.3%, CCSD(T) 3.8% on 25. CCSD(T)'s leaves out 1 case with a free Cu atom or opposed spins, withheld by a rule made after this check showed that such values can be far off.", "check_of_the_search": "Of 139 random reactions that were searched again, with 2.5 times the effort and other random starts, 0 of 263 species and 2 of 32 saddles came out over 4 kJ/mol lower. The largest fall in a barrier was 41 kJ/mol (13%). The reaction enthalpies moved by a mean of 0.1 kJ/mol (0.04%). That leaves out 1 whose repeat hadn't ended.", "products_less_reactants": {"enthalpy_at_298_K_kJ_per_mol": {"ωB97M-V": 244.9, "PBE0-D3(BJ)": 240.2, "r²SCAN-D4": 241.5, "ωB97M(2)": 255.9, "CCSD(T)": 261.6}, "agreement": "The 5 values agree on its sign. They span 21 kJ/mol, or 9% of ωB97M-V's.", "its_parts_kJ_per_mol": {"ωB97M-V electronic energy": 257.0, "spin–orbit shift": 0.0, "PBE0-D3(BJ) zero-point energy": -14.8, "heating to 298 K": 2.6}, "PBE0-D3(BJ)_entropy_at_298_K_J_per_mol_K": 182, "ωB97M-V_Gibbs_energy_at_1_bar_kJ_per_mol": {"298 K": 191, "500 K": 153, "700 K": 116}, "D3(BJ)_dispersion's_part_of_PBE0's_value_kJ_per_mol": 17.9}, "the_broken_bond_in_PBE0-D3(BJ)": {"ligand": "Et", "distances_Å": {"Ti–C": 2.074}, "bond_order": 0.85, "relaxed_force_constant_N_per_m": 188, "ligand's_intrinsic_charge_e": -0.35, "ligand's_Bader_charge_e": -0.48, "electronic_energy_to_part_the_unrelaxed_fragments_kJ_per_mol": 297, "their_relaxation_afterwards_kJ_per_mol": {"the rest": -13, "the ligand": -31}}, "ceilings_on_the_rate": {"method": "A rough ceiling, as no path was searched: the equilibrium constant, times the rate at which the two products would rejoin if every collision of hard spheres 5 Å across did so, and at most kT/h. A barrier to rejoining, a change of spin or the need to line up makes the real rate lower, perhaps by powers of ten. It's the forward rate alone, in the high-pressure limit, so a small molecule at a reactor's pressure can be far slower, and a surface far faster. The rates aren't checked against measurements, and an error of 10 kJ/mol changes one 8-fold at 300 °C. The methods share their entropies, whose error can be tenfold too, and isn't in the spread.", "200 °C": {"log10_of_the_rate_per_s": {"ωB97M-V": -7.6, "PBE0-D3(BJ)": -7.0, "r²SCAN-D4": -7.2, "ωB97M(2)": -8.8, "CCSD(T)": -9.4}, "spread_across_methods_in_powers_of_ten": 2.4, "in_ωB97M-V": {"set_by": "the products' parting", "ΔH_kJ_per_mol": 244, "log10_of_the_prefactor_of_exp(−ΔH/RT)_per_s": 19.4}}, "300 °C": {"log10_of_the_rate_per_s": {"ωB97M-V": -2.9, "PBE0-D3(BJ)": -2.4, "r²SCAN-D4": -2.5, "ωB97M(2)": -3.9, "CCSD(T)": -4.4}, "spread_across_methods_in_powers_of_ten": 1.9, "in_ωB97M-V": {"set_by": "the products' parting", "ΔH_kJ_per_mol": 243, "log10_of_the_prefactor_of_exp(−ΔH/RT)_per_s": 19.3}}, "400 °C": {"log10_of_the_rate_per_s": {"ωB97M-V": 0.4, "PBE0-D3(BJ)": 0.8, "r²SCAN-D4": 0.7, "ωB97M(2)": -0.4, "CCSD(T)": -0.9}, "spread_across_methods_in_powers_of_ten": 1.7, "in_ωB97M-V": {"set_by": "the products' parting", "ΔH_kJ_per_mol": 242, "log10_of_the_prefactor_of_exp(−ΔH/RT)_per_s": 19.2}}}, "species": [{"species": "TiEt4", "name": "tetraethyltitanium", "formula": "C8H20Ti", "spin": "singlet", "starts_relaxed": {"by the learned potential": 44, "by DFT, until clearly higher": 3}, "in_PBE0-D3(BJ)": {"bonds_to_the_centre": [{"ligand": "Et", "count": 4, "distances_Å": {"Ti–C": 2.074}, "bond_order": 0.85, "relaxed_force_constant_N_per_m": 188, "ligand's_intrinsic_charge_e": -0.35}], "angles_degrees": {"C–Ti–C": [108, 109, 110, 111]}, "centre's_charge_e": {"intrinsic": 1.41, "Bader": 1.92}, "dipole_moment_D": 0.06, "highest_filled_level_eV": -6.84, "orbital_gap_eV": 5.69, "zero_point_energy_kJ_per_mol": 663.8, "entropy_at_298_K_J_per_mol_K": 551, "strongest_harmonic_infrared_bands_[cm⁻¹,km/mol]": [[528, 105], [546, 100], [3021, 166], [3077, 104], [3100, 116]], "atoms_Å": "Ti 0.000 0.000 0.000; C -2.695 0.657 1.083; C -1.793 1.038 -0.086; H -2.999 -0.392 1.031; H -2.194 0.798 2.046; H -3.613 1.253 1.118; H -1.538 2.105 -0.060; H -2.282 0.848 -1.049; C 0.884 2.092 2.019; C 1.055 0.619 1.672; H 1.508 2.400 2.864; H 1.153 2.738 1.178; H -0.150 2.327 2.284; H 0.756 -0.029 2.507; H 2.107 0.383 1.454; C 1.745 1.785 -1.702; C 1.115 0.398 -1.700; H 2.475 1.896 -0.896; H 2.267 2.009 -2.638; H 0.996 2.570 -1.566; H 0.414 0.280 -2.539; H 1.871 -0.389 -1.809; C -1.246 -2.466 -1.129; C -0.425 -2.028 0.079; H -1.478 -3.535 -1.115; H -2.202 -1.936 -1.182; H -0.719 -2.270 -2.067; H 0.526 -2.573 0.134; H -0.959 -2.224 1.018"}}, {"species": "TiEt3", "name": "triethyltitanium", "formula": "C6H15Ti", "spin": "doublet", "⟨S²⟩_in_ωB97M-V": 0.755, "starts_relaxed": {"by the learned potential": 32, "by DFT, until clearly higher": 3}, "in_PBE0-D3(BJ)": {"bonds_to_the_centre": [{"ligand": "Et", "count": 2, "distances_Å": {"Ti–C": 2.09}, "bond_order": 0.84, "relaxed_force_constant_N_per_m": 169, "ligand's_intrinsic_charge_e": -0.4}, {"ligand": "Et", "count": 1, "distances_Å": {"Ti–C": 2.079}, "bond_order": 0.8, "relaxed_force_constant_N_per_m": 191, "ligand's_intrinsic_charge_e": -0.37}], "angles_degrees": {"C–Ti–C": [114, 117]}, "centre's_charge_e": {"intrinsic": 1.17, "Bader": 1.61}, "centre's_intrinsic_spin_population": 1.07, "dipole_moment_D": 1.6, "highest_filled_level_eV": -4.95, "orbital_gap_eV": 3.99, "zero_point_energy_kJ_per_mol": 493.1, "entropy_at_298_K_J_per_mol_K": 478, "strongest_harmonic_infrared_bands_[cm⁻¹,km/mol]": [[494, 108], [551, 82], [2556, 55], [3015, 107], [3067, 76]], "atoms_Å": "Ti 0.000 0.000 0.000; C -2.196 -1.022 1.895; C -1.050 -1.498 1.011; H -2.761 -1.847 2.343; H -1.835 -0.400 2.717; H -2.919 -0.420 1.336; H -1.416 -2.175 0.222; H -0.313 -2.073 1.587; C -0.940 2.253 -0.421; C -0.113 1.915 0.802; H -1.093 1.369 -1.126; H -1.965 2.553 -0.203; H -0.489 2.997 -1.077; H 0.823 2.470 0.861; H -0.661 2.012 1.738; C 2.807 0.539 -1.123; C 1.863 -0.594 -0.738; H 2.352 1.220 -1.848; H 3.085 1.140 -0.254; H 3.739 0.182 -1.576; H 2.315 -1.253 0.015; H 1.639 -1.232 -1.607"}}, {"species": "Et", "name": "ethyl radical", "formula": "C2H5", "smiles": "[CH2]C", "spin": "doublet", "⟨S²⟩_in_ωB97M-V": 0.753}], "run_times": ["search over shapes, conformers and spins, with the learned potential OrbMol-v2, 3 runs (7 to 29 atoms): 14 to 400 s each on 4 vCPUs (AMD EPYC, Intel Xeon).", "PBE0-D3(BJ) relaxations and vibrations, in the DFT code (29 atoms): 149 s on 16 vCPUs (AMD EPYC).", "single points in four functionals, with PBE0's charges and bond orders, in the DFT code (29 atoms): 77 s on 16 vCPUs (AMD EPYC).", "PBE0-D3(BJ) relaxations and vibrations, in the DFT code (22 atoms): 750 s on 8 vCPUs (AMD EPYC).", "single points in four functionals, with PBE0's charges and bond orders, in the DFT code (22 atoms): 306 s on 8 vCPUs (AMD EPYC).", "PBE0-D3(BJ) relaxations and vibrations, in the DFT code (7 atoms): 20 s on 4 vCPUs (AMD EPYC).", "single points in four functionals, with PBE0's charges and bond orders, in the DFT code (7 atoms): 19 s on 4 vCPUs (AMD EPYC).", "CCSD(T) in a triple-zeta basis, and MP2 in a quadruple-zeta one, in the DFT code (29 atoms): 39 s on one H100.", "CCSD(T) in a triple-zeta basis, and MP2 in a quadruple-zeta one, in the DFT code (22 atoms): 74 s on one H200.", "CCSD(T) in a triple-zeta basis, and MP2 in a quadruple-zeta one, in the DFT code (7 atoms): 9 s on 4 vCPUs (AMD EPYC).", "PBE0-D3(BJ) single points of the two unrelaxed fragments, in the DFT code (22 atoms): 16 s on 8 vCPUs (AMD EPYC)."]}